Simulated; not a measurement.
{"formula": "BaTiV2O8", "space_group": "C2/m", "property": "Seebeck coefficient against doping and temperature", "of": {"carriers": "electrons"}, "method": {"name": "Boltzmann equation at a constant relaxation time, on HSE06's bands with spin–orbit coupling, as our own script fitted them to its levels and r²SCAN's", "program": "The DFT code and BoltzTraP2 26.3.1", "known_error": "In our only tests with gaps over 1 eV in r²SCAN, on three oxides and TiCoSb, whose gaps reach 2.2 eV, it fell short of all 14 measured coefficients, typically by a third."}, "notes": ["BoltzTraP2 interpolated the bands from 156 k-points that symmetry leaves distinct, and misses further points near the edges by about 1 meV.", "Each mass is that of one parabolic band with as many electrons and the same conductivity or Seebeck coefficient.", "While one sign of carrier conducts, the coefficient depends on how the relaxation time changes with energy, and not on its length. The second set of values has scattering in proportion to the density of states, which in doped crystals missed measurements by more, nearly always falling short, and sometimes had the wrong sign.", "The highest power factor is sought among the dopings of 10¹⁷ to 10²¹ per cm³ that give the coefficient the carriers' own sign, and leave the Fermi level within 0.5 eV of the gap.", "Doping only moves the Fermi level in the static crystal's bands, which is crude at 10²¹ per cm³. Phonon drag and polarons are left out, and whether the crystal can be so doped or so heated isn't calculated.", "The remaining notes are on the crystal's structure and ground state.", "In our tests on thirteen oxides of pentavalent V, the gap in r²SCAN was from 13% narrower than the measured one to 30% wider, and more often wider."], "caution": "Some of these results are doubtful; see the notes after them.", "values": {"net_doping_per_cm3": [1e+18, 1e+19, 1e+20, 1e+21], "seebeck_coefficient_microvolt_per_K": {"300 K": [-544, -348, -165, -32], "600 K": [-628, -430, -236, -65], "900 K": [-672, -474, -277, -96]}, "seebeck_coefficient_with_scattering_by_density_of_states_microvolt_per_K": {"300 K": [-484, -290, -123, -22], "600 K": [-586, -388, -200, -35], "900 K": [-633, -435, -240, -54]}, "seebeck_coefficient_by_axis_microvolt_per_K": {"best conducting": {"300 K": [-547, -351, -168, -32], "600 K": [-630, -432, -237, -60], "900 K": [-669, -471, -274, -86]}, "second": {"300 K": [-548, -352, -169, -34], "600 K": [-633, -435, -240, -75], "900 K": [-681, -483, -287, -113]}, "third": {"300 K": [-497, -300, -109, 2], "600 K": [-561, -363, -166, -14], "900 K": [-604, -406, -209, -48]}}, "conductivity_over_relaxation_time_1e18_per_ohm_m_s": {"300 K": [0.024, 0.24, 2.3, 19], "600 K": [0.022, 0.22, 2.2, 18], "900 K": [0.02, 0.2, 1.9, 15]}, "conductivity_over_relaxation_time_by_axis_1e18_per_ohm_m_s": {"best conducting": {"300 K": [0.043, 0.43, 4.2, 35], "600 K": [0.04, 0.4, 3.9, 32], "900 K": [0.035, 0.35, 3.4, 27]}, "second": {"300 K": [0.026, 0.26, 2.5, 21], "600 K": [0.024, 0.24, 2.4, 20], "900 K": [0.022, 0.22, 2.2, 18]}, "third": {"300 K": [0.0047, 0.046, 0.36, 0.69], "600 K": [0.0027, 0.026, 0.22, 0.68], "900 K": [0.0017, 0.017, 0.15, 0.63]}}, "fermi_level_above_the_conduction_band_bottom_eV": {"300 K": [-0.1, -0.04, 0.04, 0.23], "600 K": [-0.25, -0.13, 0.0, 0.22], "900 K": [-0.43, -0.25, -0.06, 0.19]}, "conductivity_mass_in_electron_masses": {"300 K": [1.2, 1.2, 1.2, 1.5], "600 K": [1.3, 1.3, 1.3, 1.6], "900 K": [1.4, 1.4, 1.5, 1.9]}, "seebeck_mass_in_electron_masses": {"300 K": [1.5, 1.5, 1.5, 1.1], "600 K": [1.4, 1.4, 1.4, 1.1], "900 K": [1.3, 1.3, 1.3, 1.1]}, "highest_power_factor_over_relaxation_time_1e10_W_per_m_K2_s": {"300 K": 6.5, "600 K": 14, "900 K": 19}, "doping_at_that_power_factor_per_cm3": {"300 K": 1e+20, "600 K": 2e+20, "900 K": 4e+20}, "seebeck_coefficient_at_that_power_factor_microvolt_per_K": {"300 K": -141, "600 K": -165, "900 K": -173}, "gap_of_these_bands_eV": 3.86}, "structure": {"cell": {"a": 8.729, "b": 5.576, "c": 7.579, "beta": 93.56}, "sites": [["Ba", "2a", 0, 0, 0], ["Ti", "2c", 0, 0, 0.5], ["V", "4i", 0.369, 0, 0.7093], ["O", "4i", 0.2172, 0, 0.5583], ["O", "4i", 0.3131, 0, 0.9141], ["O", "8j", 0.0224, 0.2419, 0.3158]], "relaxed_in": "r²SCAN", "starting_structure": "a guess, made by putting other elements into another crystal's structure, and relaxing or resizing it with learned potentials"}, "ground_state": {"method": "r²SCAN", "program": "dft", "energy_above_hull_meV_per_atom": 0, "magnetic_order": "none"}, "notes_on_the_results": {"notes": ["The bands are r²SCAN's, corrected by a fit to HSE06's own levels at 45 k-points. Near the edges the fit misses a point that is left out of it by about 2 meV, on average.", "The bands have a gap of 3.86 eV, against a gap of 2.77 eV in r²SCAN with spin–orbit coupling.", "Within 0.3 eV of their bottom, the conduction bands have minima at Γ (one valley).", "The values without an axis are for grains of all orientations side by side. In so low a symmetry the axes are the conductivity's principal ones, which are found anew at each doping and temperature. It can conduct under 5% as well along the third as it does at best, so the coefficient there is of little use."]}, "run_times": {"this_property": ["r²SCAN+SOC single point with band energies, 4 runs (12 atoms, 48 k-points): from 6 s (bands at 15 k-points) to 30 s (bands at 105 k-points) on 16 vCPUs, summing to 64 s.", "Gaussian-process model of a hybrid's correction to the bands, 3 runs: 1 to 2 s each on 4 vCPUs (AMD EPYC), summing to 4 s.", "HSE06+SOC single point with band energies, 2 runs (12 atoms, 24 k-points, light settings): 99 s (bands at 15 k-points) and 2.1 min (bands at 19 k-points) on 16 vCPUs (Intel Xeon).", "BoltzTraP2, band interpolation and Boltzmann transport (12 atoms, 11 bands, 156 irreducible k-points): 5 s on 4 vCPUs (AMD EPYC).", "BoltzTraP2, band interpolation and search for valleys (12 atoms, 11 bands, 156 irreducible k-points): 3 s on 4 vCPUs (AMD EPYC).", "Together these used 78 vCPU-minutes."]}}